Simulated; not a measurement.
{"formula": "Y4CuAl3", "space_group": "P4/mmm", "property": "relaxed structure and formation energy", "method": {"name": "r²SCAN", "program": "dft", "known_error": "On alloys and other crystals with few anions or none in our tests, it missed measured formation enthalpies by 0.05 eV per atom and volumes by 1.5% on average. Its competing phases and elements may have used any of our builds. Put on one zero, their energies agreed within 0.13 meV per atom in nine of ten, but about one magnetic run in fifty ended in another state."}, "notes": ["A learned potential took the relaxation's first steps, and DFT finished it. No distortion of lower symmetry was looked for, except any that an order of spins or orbitals brings, so the crystal may be unstable against one.", "The hull is built from a list of measured and predicted phases of these elements, in the same method. Most of those were relaxed by a learned potential and then loosely by DFT, which in a few left the potential's cell as it was.", "In our tests the cohesive energies of 22 transition metals missed by 0.4 eV per atom on average, and a compound carries its elements' errors in proportion.", "The states at the Fermi level are averaged over about 0.1 eV.", "A label such as Y1 counts that element's sites, in the structure's order.", "The formation energy is relative to hcp Y (ferromagnetic in r²SCAN, unlike the real metal; the moments lower that metal by about 40 meV per Y atom), fcc Cu and fcc Al.", "Our list of phases has no other structure of this formula, so none was compared."], "values": {"formation_energy_eV_per_atom": -0.379, "energy_above_hull_meV_per_atom": 52, "cohesive_energy_eV_per_atom": 4.27, "band_gap_eV": 0.0, "states_at_fermi_level_per_eV_per_atom": 0.58, "unenhanced_sommerfeld_coefficient_mJ_per_K2_per_mol_of_atoms": 1.38, "density_g_per_cm3": 4.55, "volume_Å3_per_atom": 22.84, "magnetic_order": "none", "dimensions_of_bonding": 3, "is_polar": false, "nearest_neighbours_Å": {"Y–Cu": 3.0, "Y–Al": 3.12}, "neighbours": {"Y1": "4 Cu at 3.00 Å, 4 Al at 3.12 Å and 5 Y at 3.46 Å", "Y2": "8 Al at 3.14 Å and 4 Y at 3.46 Å", "Cu": "8 Y at 3.00 Å and 4 Cu at 3.46 Å", "Al1": "8 Y at 3.14 Å", "Al2": "8 Y (4 at 3.12 and 4 at 3.14 Å)"}, "shortest_distances_of_other_pairs_Å": {"Al–Al": 3.46, "Cu–Al": 3.67}, "lowest_mixture_of_other_formulas": [{"formula": "Y3Al2", "space_group": "I4/mcm", "share_of_atoms": 0.625, "formation_energy_eV_per_atom": -0.4, "structure_is_by_analogy": true}, {"formula": "YCuAl", "space_group": "P-62m", "share_of_atoms": 0.375, "formation_energy_eV_per_atom": -0.483, "structure_is_from": "the Materials Project"}], "energy_above_that_mixture_meV_per_atom": 52}, "structure": {"cell": {"a": 3.465, "c": 15.221}, "sites": [["Y", "2g", 0, 0, 0.1138], ["Y", "2g", 0, 0, 0.3706], ["Cu", "1c", 0.5, 0.5, 0], ["Al", "1d", 0.5, 0.5, 0.5], ["Al", "2h", 0.5, 0.5, 0.2411]], "relaxed_in": "r²SCAN", "before_relaxation": {"source": "a calculated one from the Alexandria database", "space_group": "P4/mmm", "cell": {"a": 3.452, "c": 15.426}, "sites": [["Y", "2g", 0, 0, 0.1143], ["Y", "2g", 0, 0, 0.3708], ["Cu", "1c", 0.5, 0.5, 0], ["Al", "1d", 0.5, 0.5, 0.5], ["Al", "2h", 0.5, 0.5, 0.2414]]}}, "notes_on_the_results": {"notes": ["No lower state came from starting with parallel or opposed spins."]}, "run_times": {"relaxation_and_ground_state": ["The learned potential PET-MAD, first guess at the structure, which DFT may not use (8 atoms): 14 s on 4 vCPUs (AMD EPYC).", "r²SCAN single point, 12 runs: from 6 s (8 atoms, 200 k-points, light settings) to 27 s (16 atoms, 100 k-points, spin-polarised, light settings) on 4 vCPUs (AMD EPYC), summing to 3.0 min.", "r²SCAN relaxation (8 atoms, 256 k-points, 8 steps): 29 s on 4 vCPUs (AMD EPYC).", "r²SCAN single point with band energies (8 atoms, 256 k-points, bands at 141 k-points): 6 s on 16 vCPUs (AMD EPYC).", "Together these used 16 vCPU-minutes."]}}